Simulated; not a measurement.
{"formula": "Zr3FeGe2", "space_group": "Pnma", "property": "Bader charges", "method": {"name": "r²SCAN, with Bader's analysis of the density", "program": "our DFT code", "known_error": "In our tests on over 100 crystals, our DFT code's and VASP's mean charges of an element differed by 0.01 e in the median, and by about 0.3 e at most, in perchlorates, where our DFT code's match a calculation with all the electrons."}, "notes": ["Sites are numbered by element in the order of the structure's list, and are given only where an element's atoms differ by 0.05 e or more.", "A Bader charge is not an oxidation state: in a salt it's usually smaller, and in an alloy it also counts how the atoms share the space.", "Our own script averages the atoms' charges, and gives any maximum of the density on a bond between two like atoms of a non-metal or metalloid to those atoms.", "Electrons between the atoms, as in an electride, count as an atom's unless the density has a maximum there.", "The remaining notes are on the crystal's structure and ground state.", "r²SCAN puts the magnetic metals Cr, Fe and Co too low in energy beside many of their compounds, so one that has been made can seem unstable, most of all where that element is among its competing phases.", "r²SCAN can give a metal moments that are too large, or that the real one lacks, and can choose the wrong order."], "values": {"mean_charges_e": {"Zr": 1.33, "Fe": -0.79, "Ge": -1.61}, "charges_of_unlike_sites_e": {"Zr1": 1.38, "Zr2": 1.26, "Zr3": 1.35, "Ge1": -1.72, "Ge2": -1.49}, "mean_basin_volumes_Å3": {"Zr": 16.1, "Fe": 16.1, "Ge": 23.5}}, "structure": {"cell": {"a": 10.821, "b": 3.963, "c": 10.397}, "sites": [["Zr", "4c", 0.048, 0.25, 0.1268], ["Zr", "4c", 0.2175, 0.25, 0.8048], ["Zr", "4c", 0.3726, 0.25, 0.0679], ["Fe", "4c", 0.1328, 0.25, 0.3668], ["Ge", "4c", 0.3119, 0.25, 0.5106], ["Ge", "4c", 0.4852, 0.25, 0.816]], "relaxed_in": "r²SCAN", "starting_structure": "a guess, made by putting other elements into a known structure and scaling its cell"}, "ground_state": {"method": "r²SCAN", "program": "our DFT code", "energy_above_hull_meV_per_atom": 104, "magnetic_order": "antiferromagnetic"}, "run_times": {"this_property": ["Our DFT code, r²SCAN single point with Bader charges (24 atoms, 216 k-points, spin-polarised): 8.6 min on 16 vCPUs (Intel Xeon)."]}}